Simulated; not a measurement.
{"material": "amorphous SiO₂/largely crystalline HfO₂ with an oxide layer of 75% Ti and 25% Sn", "family": "dipole layers between amorphous silica and largely crystalline hafnia", "design": {"dopant": "Sn", "codopant": "Ti", "share": 75}, "added_cations_1e14_per_cm2": {"Sn": 1.81, "Ti": 5.44}, "method": "Learned potentials made this structure. NEP89 quenched the two films, and PET-MAD relaxed them, and then, with every mass set to 25 u, melted the middle of the stack at 5000 K, held it at 3200 K for 4.5 ps, cooled it to 1400 K in 9 ps and then to 100 K, and relaxed it. r²SCAN at 500 eV (PAW, Γ point, dipole correction) then relaxed it for up to 12 steps, towards 0.12 eV/Å. Atoms tagged 0 stayed where the potentials put them, and those tagged 2 moved as one body. The undoped stacks' and crystalline oxides' values were calculated beforehand in the DFT code, with the same PAW files. A threshold shift is the vacuum step of a blank, which is the same stack with a layer of HfO₂, less this stack's.", "check_against_measurements": "This method missed its check: for six elements, differences between mean shifts were 0.32 V off, where 0.25 was allowed and predicting no change gives 0.44. That supports a large change's direction, and not its size. The other quantities are unchecked. No measured shift was compared for Sn. Measured with Ti alone, in other stacks: about +0.25 V for 1 nm of its oxide (Maeng et al., Applied Physics Letters 96, 082905, 2010).", "limits": "There is no silicon channel, gate metal or fixed charge, and the layer was put at the interface by hand. The potentials have no explicit long-range electrostatics. PET-MAD's energies favour large dipoles more than r²SCAN's do, so it probably exaggerates differences between layers. The slab's free faces can set its gap. The melt's height is fixed by an assumed volume for each oxide, which the added thickness mostly repeats.", "note": "This is one small glass. Its step scatters from glass to glass by 0.6 to 1.2 V, depending on the layer, so only the mean of many is a prediction. A state's shares are as the DFT code divides it among the atoms, and another division would give other shares.", "zero_of_the_shifts": "The blank only adds HfO₂ to HfO₂, which should shift nothing, yet its vacuum step lies 0.26 ± 0.05 V from that of the stack with no layer, for an unknown cause. So the zero of these shifts is unsure by about that much, and those from the blank were mostly more negative than the measured ones. This layer's mean shift is negative from the blank and positive from the stack with no layer, so the calculation doesn't show which way it moves a threshold.", "threshold_shift_of_all_cells_V": {"mean": -0.15, "standard_error": 0.065, "cells": 123, "mean_from_the_stack_with_no_layer": 0.126}, "r2SCAN": {"vacuum_step_hafnia_less_silica_eV": -1.529, "slab_gap_eV": 3.098, "highest_filled_state_shares": {"O": 0.95, "Si": 0.0, "Hf": 0.05, "Ti": 0.0, "Sn": 0.0}, "lowest_empty_state_shares": {"O": 0.2, "Si": 0.0, "Hf": 0.04, "Ti": 0.74, "Sn": 0.02}, "threshold_shift_V": 0.101, "largest_force_left_eV_per_angstrom": 0.096, "dopants": {"Sn": {"effective_coordination_number": 5.24, "oxygen_bond_angstrom": 2.055, "share_of_its_oxygens_on_Si": 0.55, "share_of_its_oxygens_on_Hf": 0.55}, "Ti": {"effective_coordination_number": 4.27, "oxygen_bond_angstrom": 1.875, "share_of_its_oxygens_on_Si": 0.27, "share_of_its_oxygens_on_Hf": 0.62}}, "Si_O_Si_bridges": 41, "oxygens_on_one_Si": 14, "O_O_bonds": 0}, "structure_from_the_learned_potentials": {"cell_angstrom": [10.5, 10.5, 29.0], "elements": "O Si Si Si O O O Si O O O Si Si O Si O Si Si Si O Si O O Si O O O Si Si O O O O O Si O O Si O O Si O O O O Si O O Si O O O O Si O Si O O O Si Si O O Si O O O O O O O O O O O O O O O Hf O O O Hf O O O Hf O O Hf O Hf O O O O Hf O O O Hf O O Hf O O Hf Hf Hf O O O Hf O Hf O O O O O Hf Hf Hf Hf O O O Hf Hf O O Hf O O O Hf Hf Hf O Hf O O O Ti O Ti O O O O O Sn O O Ti O Sn O Ti O O O O Ti O O Ti", "tags": "001111000001101110010001101001100011101001111100110101001111100011011110122121111112121212212111211222211221211221212212121221111222122211212221111111111111111111111111", "positions_angstrom": [[3.377, 3.662, 6.004], [4.443, 4.417, 6.988], [6.88, 6.241, 9.213], [3.412, 8.017, 16.963], [9.001, 6.564, 12.97], [2.027, 7.68, 11.684], [4.053, 10.207, 8.453], [3.452, 9.07, 7.45], [10.32, 10.194, 5.818], [0.429, 7.787, 7.101], [9.6, 4.135, 7.316], [4.442, 9.028, 12.676], [4.716, 10.482, 9.937], [0.727, 4.237, 5.36], [3.688, 2.603, 12.483], [8.599, 8.865, 14.209], [0.882, 8.584, 11.064], [1.226, 7.245, 8.449], [0.24, 4.218, 8.434], [9.998, 2.315, 14.9], [5.361, 7.169, 6.932], [0.87, 9.965, 8.273], [9.397, 2.346, 5.327], [9.672, 7.967, 13.399], [0.882, 1.532, 9.843], [4.699, 8.564, 6.546], [8.042, 2.325, 10.206], [9.644, 3.925, 5.729], [10.428, 0.563, 8.948], [4.27, 7.379, 12.796], [9.081, 0.019, 9.693], [4.219, 6.012, 6.865], [7.773, 5.666, 7.96], [6.551, 6.678, 5.94], [2.078, 1.039, 10.813], [4.234, 3.567, 11.285], [10.158, 3.894, 9.892], [0.819, 9.331, 6.772], [8.222, 9.311, 16.886], [2.749, 7.837, 8.288], [1.814, 3.294, 6.207], [7.743, 6.773, 10.491], [3.625, 1.132, 10.311], [3.169, 9.838, 13.33], [3.42, 3.207, 13.954], [3.08, 6.532, 11.991], [6.019, 4.172, 6.595], [0.948, 5.666, 8.546], [7.817, 0.738, 10.511], [6.313, 0.364, 9.936], [9.992, 1.498, 7.694], [10.084, 8.644, 11.997], [1.41, 1.772, 5.797], [4.425, 4.574, 10.036], [2.364, 9.515, 6.322], [7.235, 5.285, 6.45], [5.777, 9.459, 13.531], [2.216, 1.987, 12.11], [0.448, 7.884, 9.704], [9.102, 3.294, 10.958], [7.86, 5.989, 11.949], [4.112, 3.984, 8.513], [5.928, 7.349, 8.46], [10.37, 1.303, 6.113], [5.953, 5.079, 9.866], [9.796, 2.47, 12.185], [1.483, 3.366, 7.805], [8.061, 0.496, 12.104], [4.57, 9.314, 11.071], [8.29, 4.484, 11.639], [3.523, 5.846, 10.585], [8.346, 4.826, 5.334], [0.145, 4.101, 18.079], [3.493, 5.239, 21.856], [10.492, 10.488, 21.852], [6.666, 4.049, 17.84], [6.991, 7.766, 21.665], [5.253, 3.99, 19.803], [3.428, 9.512, 17.665], [1.635, 5.438, 18.331], [6.043, 9.401, 18.921], [1.646, 1.35, 19.824], [2.091, 7.043, 17.11], [10.493, 3.765, 23.241], [4.584, 7.062, 17.55], [8.741, 2.471, 23.613], [8.783, 1.334, 19.964], [1.742, 1.101, 22.135], [1.902, 2.33, 16.5], [5.241, 7.723, 23.621], [3.493, 3.763, 23.238], [7.068, 6.477, 18.078], [5.244, 1.1, 22.135], [1.506, 10.258, 15.937], [1.542, 6.655, 19.918], [5.34, 1.394, 19.898], [3.491, 2.512, 21.652], [5.269, 0.324, 17.908], [5.402, 6.543, 19.997], [1.746, 4.911, 23.672], [3.492, 10.485, 21.849], [8.742, 6.357, 22.152], [1.741, 2.471, 23.606], [7.166, 1.451, 17.808], [8.701, 5.23, 18.186], [8.742, 10.168, 23.669], [10.493, 5.241, 21.86], [7.014, 7.852, 19.591], [10.491, 9.02, 23.248], [3.469, 3.506, 15.864], [8.873, 4.07, 16.446], [5.242, 2.47, 23.607], [10.485, 2.516, 21.654], [10.397, 7.858, 19.524], [5.243, 4.91, 23.671], [8.957, 0.038, 18.314], [10.483, 7.768, 21.666], [8.74, 7.724, 23.627], [0.384, 9.612, 18.508], [6.991, 2.514, 21.653], [4.036, 5.459, 15.255], [8.742, 1.104, 22.138], [6.922, 2.734, 19.537], [5.244, 6.352, 22.149], [6.994, 3.763, 23.24], [8.756, 6.567, 20.037], [0.245, 0.108, 13.599], [1.466, 4.713, 15.875], [1.795, 0.534, 17.764], [3.492, 9.019, 23.244], [6.994, 5.239, 21.857], [1.743, 10.166, 23.666], [0.041, 2.715, 19.591], [5.241, 10.166, 23.667], [1.74, 7.724, 23.619], [8.744, 4.912, 23.673], [7.213, 2.99, 16.097], [3.561, 2.911, 19.597], [6.992, 9.018, 23.247], [3.577, 4.488, 17.914], [1.742, 6.354, 22.149], [6.993, 10.486, 21.852], [3.49, 7.764, 21.664], [6.481, 4.406, 14.951], [0.196, 3.169, 16.229], [5.809, 10.122, 16.016], [7.236, 8.875, 15.447], [1.824, 3.924, 19.823], [3.612, 1.54, 18.089], [3.205, 8.151, 15.31], [7.546, 1.498, 14.637], [2.363, 5.622, 13.106], [5.652, 0.827, 14.35], [8.683, 9.079, 19.66], [10.322, 1.58, 17.761], [5.731, 5.917, 14.422], [4.916, 1.55, 12.707], [2.161, 6.39, 14.947], [5.13, 2.204, 15.888], [9.294, 1.222, 13.384], [6.566, 7.215, 15.382], [1.593, 10.015, 11.008], [0.606, 7.826, 14.297], [10.225, 6.57, 17.977], [1.605, 9.621, 14.336], [6.455, 5.995, 12.74], [8.676, 3.85, 19.641], [5.341, 5.583, 18.459]]}, "structure_after_r2SCAN": {"cell_angstrom": [10.5, 10.5, 29.0], "elements": "O Si Si Si O O O Si O O O Si Si O Si O Si Si Si O Si O O Si O O O Si Si O O O O O Si O O Si O O Si O O O O Si O O Si O O O O Si O Si O O O Si Si O O Si O O O O O O O O O O O O O O O Hf O O O Hf O O O Hf O O Hf O Hf O O O O Hf O O O Hf O O Hf O O Hf Hf Hf O O O Hf O Hf O O O O O Hf Hf Hf Hf O O O Hf Hf O O Hf O O O Hf Hf Hf O Hf O O O Ti O Ti O O O O O Sn O O Ti O Sn O Ti O O O O Ti O O Ti", "tags": "001111000001101110010001101001100011101001111100110101001111100011011110122121111112121212212111211222211221211221212212121221111222122211212221111111111111111111111111", "positions_angstrom": [[3.377, 3.662, 6.004], [4.443, 4.417, 6.988], [6.889, 6.244, 9.205], [3.493, 7.949, 16.845], [9.019, 6.526, 12.955], [2.051, 7.689, 11.681], [4.053, 10.207, 8.453], [3.452, 9.07, 7.45], [10.32, 10.194, 5.818], [0.429, 7.787, 7.101], [9.6, 4.135, 7.316], [4.506, 8.988, 12.61], [4.736, 10.477, 9.913], [0.727, 4.237, 5.36], [3.738, 2.565, 12.42], [8.656, 8.86, 14.151], [0.9, 8.576, 11.045], [1.226, 7.245, 8.449], [0.24, 4.218, 8.434], [10.038, 2.219, 14.818], [5.361, 7.169, 6.932], [0.87, 9.965, 8.273], [9.397, 2.346, 5.327], [9.71, 7.926, 13.362], [0.888, 1.527, 9.84], [4.699, 8.564, 6.546], [8.054, 2.308, 10.179], [9.644, 3.925, 5.729], [10.428, 0.563, 8.948], [4.306, 7.35, 12.722], [9.086, -0.002, 9.673], [4.219, 6.012, 6.865], [7.773, 5.666, 7.96], [6.551, 6.678, 5.94], [2.09, 1.029, 10.794], [4.263, 3.564, 11.249], [10.166, 3.888, 9.891], [0.819, 9.331, 6.772], [8.234, 9.23, 16.801], [2.749, 7.837, 8.288], [1.814, 3.294, 6.207], [7.782, 6.752, 10.474], [3.645, 1.122, 10.306], [3.268, 9.839, 13.28], [3.496, 3.159, 13.893], [3.102, 6.522, 11.932], [6.019, 4.172, 6.595], [0.948, 5.666, 8.546], [7.825, 0.721, 10.476], [6.326, 0.364, 9.895], [9.992, 1.498, 7.694], [10.094, 8.607, 11.96], [1.41, 1.772, 5.797], [4.441, 4.578, 10.012], [2.364, 9.515, 6.322], [7.235, 5.285, 6.45], [5.857, 9.409, 13.435], [2.246, 1.97, 12.09], [0.451, 7.871, 9.701], [9.115, 3.264, 10.943], [7.89, 5.955, 11.918], [4.112, 3.984, 8.513], [5.928, 7.349, 8.46], [10.37, 1.303, 6.113], [5.967, 5.083, 9.861], [9.823, 2.41, 12.138], [1.483, 3.366, 7.805], [8.065, 0.45, 12.06], [4.606, 9.282, 11.012], [8.304, 4.439, 11.649], [3.525, 5.846, 10.526], [8.346, 4.826, 5.334], [0.216, 4.037, 17.962], [3.582, 5.157, 21.711], [10.581, 10.406, 21.708], [6.732, 3.97, 17.709], [7.081, 7.684, 21.521], [5.333, 3.917, 19.681], [3.498, 9.437, 17.552], [1.716, 5.362, 18.207], [6.086, 9.311, 18.818], [1.734, 1.28, 19.69], [2.171, 6.981, 17.007], [10.582, 3.683, 23.097], [4.67, 6.995, 17.414], [8.83, 2.39, 23.468], [8.868, 1.253, 19.832], [1.832, 1.02, 21.991], [1.967, 2.285, 16.401], [5.331, 7.642, 23.476], [3.582, 3.682, 23.094], [7.15, 6.409, 17.94], [5.333, 1.019, 21.991], [1.595, 10.213, 15.818], [1.627, 6.588, 19.778], [5.42, 1.322, 19.759], [3.58, 2.431, 21.507], [5.338, 0.246, 17.805], [5.49, 6.469, 19.858], [1.836, 4.83, 23.528], [3.582, 10.404, 21.705], [8.832, 6.275, 22.008], [1.831, 2.389, 23.462], [7.253, 1.374, 17.683], [8.789, 5.174, 18.064], [8.832, 10.086, 23.525], [10.582, 5.159, 21.715], [7.1, 7.781, 19.451], [10.581, 8.939, 23.103], [3.555, 3.431, 15.796], [8.948, 4.003, 16.33], [5.332, 2.388, 23.463], [10.574, 2.435, 21.51], [10.487, 7.789, 19.382], [5.332, 4.828, 23.526], [9.032, -0.03, 18.192], [10.573, 7.686, 21.522], [8.829, 7.643, 23.483], [0.462, 9.545, 18.376], [7.08, 2.432, 21.508], [4.082, 5.394, 15.172], [8.831, 1.022, 21.993], [7.0, 2.663, 19.404], [5.334, 6.271, 22.004], [7.083, 3.682, 23.096], [8.847, 6.486, 19.888], [0.309, 0.039, 13.507], [1.513, 4.661, 15.778], [1.874, 0.464, 17.646], [3.582, 8.938, 23.1], [7.084, 5.158, 21.713], [1.833, 10.085, 23.522], [0.116, 2.642, 19.457], [5.331, 10.084, 23.523], [1.829, 7.643, 23.475], [8.834, 4.83, 23.529], [7.303, 2.927, 15.978], [3.636, 2.842, 19.468], [7.082, 8.937, 23.102], [3.659, 4.411, 17.798], [1.832, 6.272, 22.005], [7.083, 10.404, 21.708], [3.58, 7.682, 21.52], [6.549, 4.354, 14.861], [0.262, 3.101, 16.12], [5.844, 10.063, 15.905], [7.262, 8.825, 15.349], [1.901, 3.85, 19.693], [3.693, 1.48, 17.949], [3.273, 8.082, 15.195], [7.607, 1.42, 14.536], [2.393, 5.585, 13.029], [5.715, 0.776, 14.245], [8.766, 8.999, 19.519], [10.396, 1.51, 17.636], [5.768, 5.856, 14.351], [4.986, 1.524, 12.618], [2.213, 6.331, 14.867], [5.213, 2.14, 15.79], [9.333, 1.139, 13.318], [6.614, 7.162, 15.288], [1.609, 10.005, 10.989], [0.647, 7.772, 14.239], [10.308, 6.509, 17.834], [1.673, 9.56, 14.226], [6.466, 5.967, 12.672], [8.751, 3.768, 19.497], [5.428, 5.509, 18.327]]}, "run_times": ["melt and quench of 2 cells with the learned potential PET-MAD, 64 runs (168 atoms): 2,200 to 5,316 s each on 4 vCPUs (AMD EPYC, Intel Xeon).", "r²SCAN relaxation, 128 runs (168 atoms): 105 to 1,274 s each on 16 vCPUs (AMD EPYC, Intel Xeon).", "HSE06 single point, 4 runs (168 atoms): 670 to 1,073 s each on 16 vCPUs (AMD EPYC, Intel Xeon)."]}